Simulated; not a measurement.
{"formula": "Tb4N2Te3", "space_group": "Pnna", "property": "effective masses", "method": {"name": "r²SCAN+rVV10 without spin–orbit coupling or phonons, as the bare bands' conductivity masses, averaged over each edge's carriers at 300 K", "program": "Our DFT code and BoltzTraP2 26.3.1", "known_error": "We have no test with 4f electrons in the core, and in our tests against HSE06 with spin–orbit coupling, r²SCAN's mean masses were 8% off for the electrons of 12 semiconductors and 13% off for the holes of nine, which were mostly too light."}, "notes": ["A carrier's mass is the harmonic mean over directions.", "The distance to the next band is the least at one k-point, among the states within 0.1 eV of the edge.", "Spin–orbit coupling on its heavy atoms can change the masses markedly.", "Real 4f levels, which are left out, can lie within the gap, and then take the place of a band edge.", "Coordinates of k are in the reciprocal axes of the conventional cell.", "The remaining notes are on the crystal's structure and ground state.", "Tb is calculated as trivalent, with its 4f electrons held in the core, so their moment and levels are left out. Its PAW file is pslibrary's, regenerated with an added f projector that was set by agreement with VASP.", "The gap in r²SCAN+rVV10 is typically 20 to 30% too narrow, by our tests.", "With spin–orbit coupling a gap in r²SCAN+rVV10 is usually too narrow, so it needn't be nearer the real one than the gap without.", "The ground state's values with spin–orbit coupling are our DFT code's without it, plus the changes that VASP finds in r²SCAN, since our DFT code can't add it with our PAW files that hold 4f electrons in the core."], "caution": "The crystal's structure or ground state is in some doubt; see the notes after the results.", "structure": {"cell": {"a": 7.281, "b": 11.633, "c": 10.983}, "sites": [["Tb", "8e", 0.0236, 0.0908, 0.1771], ["Tb", "8e", 0.1646, 0.6536, 0.1165], ["N", "4c", 0.25, 0, 0.275], ["N", "4d", 0.156, 0.25, 0.25], ["Te", "4c", 0.25, 0, 0.6098], ["Te", "8e", 0.1307, 0.1621, 0.918]], "relaxed_in": "r²SCAN+rVV10", "starting_structure": "a calculated one from the Materials Project"}, "values": {"electron_mass_mₑ": 1.2, "electron_masses_by_direction_mₑ": {"along a": 0.81, "along c": 1.3, "along b": 1.9}, "electron_density_of_states_mass_mₑ": 2.7, "effective_density_of_conduction_states_at_300_K_per_cm3": 1.1e+20, "conduction_bottom_at": "near k = (0.27, 0.33, 0)", "distance_to_the_next_conduction_band_eV": 0.0, "hole_mass_mₑ": 0.43, "hole_masses_by_direction_mₑ": {"along b": 0.17, "along c": 1.2, "along a": 2.3}, "hole_density_of_states_mass_mₑ": 0.71, "effective_density_of_valence_states_at_300_K_per_cm3": 1.5e+19, "valence_top_at": "Γ", "distance_to_the_next_valence_band_eV": 0.16}, "ground_state": {"method": "r²SCAN+rVV10", "program": "our DFT code", "energy_above_hull_meV_per_atom": 0, "magnetic_order_without_4f_moments": "none"}, "notes_on_the_results": {"notes": ["The remaining notes are on the crystal's structure and ground state.", "The ground state's band edges weren't searched for again with spin–orbit coupling, so its gap with that may be too wide."]}, "run_times": {"this_property": ["Our DFT code, r²SCAN+rVV10 single point with band energies, 7 runs (36 atoms, 12 k-points): from 13 s (bands at 1 k-point) to 2.3 min (bands at 247 k-points) on 16 vCPUs (AMD EPYC), summing to 9.8 min.", "BoltzTraP2, band interpolation and Boltzmann transport (36 atoms, 8 bands, 595 irreducible k-points): 7 s on 4 vCPUs (AMD EPYC).", "Together these used 2.6 vCPU-hours."]}}